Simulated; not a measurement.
{"formula": "Zr2Ni2InBi", "space_group": "I-42d", "property": "relaxed structure and formation energy", "method": {"name": "r²SCAN", "program": "dft", "known_error": "On alloys and other crystals with few anions or none in our tests, it missed measured formation enthalpies by 0.05 eV per atom and volumes by 1.5% on average. Its competing phases and elements may have used one too. Put on one zero, their energies agreed within 0.13 meV per atom in nine of ten, but about one magnetic run in fifty ended in another state."}, "notes": ["A learned potential took the relaxation's first steps, and DFT finished it. No distortion of lower symmetry was looked for, except any that an order of spins or orbitals brings, so the crystal may be unstable against one.", "The values with spin–orbit coupling rest on a further run, with no atom moved. All the others leave it out. In our tests on four compounds of Pb, formation energies lay 0.12 eV per atom below measured enthalpies on average without the coupling, and 0.03 below with it.", "The hull is built from a list of measured and predicted phases of these elements, in the same method. Most of those were relaxed by a learned potential and then loosely by DFT, which in a few left the potential's cell as it was.", "In our tests the cohesive energies of 22 transition metals missed by 0.4 eV per atom on average, and a compound carries its elements' errors in proportion.", "Without spin–orbit coupling, which lowers free atoms of Tl, Pb, Bi and Po, the cohesive energy is too high.", "Our list of phases has no other structure of this formula, so none was compared.", "Without spin–orbit coupling, the gap in r²SCAN of a compound of Pb, Bi or Po can be far wider than the real one, as it is in PbTe and Bi₂Te₃."], "caution": "Some of these results are doubtful; see the notes after them.", "structure": {"cell": {"a": 6.171, "c": 12.371}, "sites": [["Zr", "8c", 0, 0, 0.2443], ["Ni", "8d", 0.2502, 0.25, 0.125], ["In", "4a", 0, 0, 0], ["Bi", "4b", 0, 0, 0.5]], "relaxed_in": "r²SCAN", "before_relaxation": {"source": "a calculated one from the Open Quantum Materials Database", "space_group": "I-42d", "cell": {"a": 6.248, "c": 12.539}, "sites": [["Zr", "8c", 0, 0, 0.2447], ["Ni", "8d", 0.2501, 0.25, 0.125], ["In", "4a", 0, 0, 0], ["Bi", "4b", 0, 0, 0.5]]}}, "values": {"formation_energy_eV_per_atom": -0.561, "energy_above_hull_meV_per_atom": 0, "cohesive_energy_eV_per_atom": 4.79, "band_gap_eV": 0.54, "gap_is_direct": true, "least_direct_gap_eV": 0.54, "density_g_per_cm3": 8.79, "volume_Å3_per_atom": 19.63, "magnetic_order": "none", "formation_energy_with_spin_orbit_eV_per_atom": -0.541, "band_gap_with_spin_orbit_eV": 0.53, "least_direct_gap_with_spin_orbit_eV": 0.53, "dimensions_of_bonding": 3, "is_polar": false, "nearest_neighbours_Å": {"Zr–Ni": 2.64, "Ni–Bi": 2.67, "Ni–In": 2.68}, "neighbours": {"Zr": "4 Ni (2 at 2.64 and 2 at 2.71 Å), 3 In (1 at 3.02 and 2 at 3.09 Å) and 3 Bi (2 at 3.09 and 1 at 3.16 Å)", "Ni": "4 Zr (2 at 2.64 and 2 at 2.71 Å), 2 Bi at 2.67 Å and 2 In at 2.68 Å", "In": "4 Ni at 2.68 Å and 6 Zr (2 at 3.02 and 4 at 3.09 Å)", "Bi": "4 Ni at 2.67 Å and 6 Zr (4 at 3.09 and 2 at 3.16 Å)"}, "lowest_mixture_of_other_formulas": [{"formula": "ZrNiIn", "space_group": "Pmma", "share_of_atoms": 0.4, "formation_energy_eV_per_atom": -0.497, "structure_is_from": "Alexandria"}, {"formula": "Zr3Ni4Bi4", "space_group": "I-42m", "share_of_atoms": 0.367, "formation_energy_eV_per_atom": -0.445, "structure_is_from": "OQMD"}, {"formula": "Zr2Ni2In", "space_group": "P4/mbm", "share_of_atoms": 0.167, "formation_energy_eV_per_atom": -0.546, "structure_is_from": "the Materials Project"}, {"formula": "ZrBi", "space_group": "Cmcm", "share_of_atoms": 0.067, "formation_energy_eV_per_atom": -0.477, "structure_is_from": "the Materials Project"}], "energy_above_that_mixture_meV_per_atom": -76}, "notes_on_the_results": {"notes": ["With a gap as narrow as this crystal's, r²SCAN can put the wrong valley lowest, as it does in Ge.", "The formation energy is relative to ω-Zr (lower in r²SCAN than its usual form), ferromagnetic fcc Ni, tetragonal In and rhombohedral Bi.", "The relaxed crystal is itself among the listed phases, one from OQMD.", "No moments survive from a start with parallel spins.", "The band gap is direct, at Γ.", "Spin–orbit coupling changes the gap little, and narrows the direct gaps little on average, so the bands are taken not to be inverted by it."]}, "run_times": {"relaxation_and_ground_state": ["The learned potential PET-OMat, first guess at the structure, which DFT may not use (12 atoms): 6 s on 4 vCPUs (AMD EPYC).", "r²SCAN single point, 4 runs (12 atoms): from 13 s (75 k-points) to 25 s (36 k-points, spin-polarised) on 4 vCPUs (AMD EPYC), summing to 81 s.", "r²SCAN relaxation (12 atoms, 75 k-points, 4 steps): 20 s on 4 vCPUs (AMD EPYC).", "r²SCAN single point with band energies, 2 runs (12 atoms, 5×5×5 k-mesh): 22 s (bands at 10 k-points) and 34 s (bands at 61 k-points) on 4 vCPUs (AMD EPYC).", "r²SCAN+SOC single point with band energies, 2 runs (12 atoms, 75 k-points): 26 s (bands at 9 k-points) and 28 s (with a search for the band edges over many further k-points) on 16 vCPUs.", "Together these used 25 vCPU-minutes."]}}